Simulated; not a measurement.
{"formula": "Ba3Ti2O7", "space_group": "Fmm2", "property": "point defect", "of": {"defect": "K on Ba's site", "site": ["Ba", "8c", 0, 0.1835, 0.0014]}, "method": {"name": "r²SCAN supercell at one k-point, searched from several starting structures in PBEsol, corrected for its size, and set against HSE06's band edges", "program": "VASP 6.6.1, with our DFT code for the band edges and the permittivity, and pydefect 0.10.1 for the correction", "known_error": "Twenty-four acceptors' levels were 0.26 eV from measured ones on average, and mostly too deep; formation energies were 0.5 eV off for Schottky and Frenkel pairs, nearly all in halides, and a like calculation of neutral oxygen vacancies was 0.8 eV off."}, "notes": ["Only the nearest neighbours are listed, so longer bonds may be left out. In such a compound of Ti, HSE06's gap may be too wide as well as too narrow, and the levels' depths err with it. The edges' error also passes into the formation energies of charged states, and of those with a shallow or localised carrier.", "The remaining notes are on the crystal's structure and ground state.", "The gap in r²SCAN is typically 20 to 30% too narrow, by our tests."], "caution": "Some of these results are doubtful; see the notes after them.", "values": {"host_band_gap_eV": 3.87, "stable_charges": [-1], "further_charges_may_be_stable": true, "transition_levels": [], "formation_energy_with_fermi_level_at_valence_band_top_eV": {"-1": 1.91}, "formation_energy_with_fermi_level_in_mid_gap_eV": -0.02, "growth_for_these_energies": {"favours_the_defect": "most", "chemical_potentials_from_elements_at_0_K_eV": {"K": -1.88, "Ba": -4.86}, "in_equilibrium_with": ["O₂ gas at 1000 K and 1 bar", "solid BaTiO₃ from the Materials Project", "solid K₂TiO₃ from the Materials Project"]}}, "structure": {"cell": {"a": 5.697, "b": 21.234, "c": 5.714}, "sites": [["Ba", "4a", 0, 0, 0], ["Ba", "8c", 0, 0.1835, 0.0014], ["Ti", "8c", 0, 0.095, 0.4882], ["O", "4a", 0, 0, 0.5147], ["O", "8c", 0, 0.1861, 0.5142], ["O", "16e", 0.245, 0.0945, 0.2659]], "relaxed_in": "r²SCAN", "starting_structure": "a calculated one from the Materials Project"}, "ground_state": {"method": "r²SCAN", "program": "our DFT code", "energy_above_hull_meV_per_atom": 5, "magnetic_order": "none"}, "notes_on_the_results": {"notes": ["Charges from +1 to −1 were calculated, in a supercell of 108 atoms whose images lie 12.1 Å apart. There, at one mean-value k-point, away from Γ, VASP relaxed eight defect structures with PBEsol, and then, with r²SCAN, the best at each charge that the defect held. A relaxation stops, often at its first step in the second functional, once it is predicted to gain under 4 meV more in the first or 8 meV in the second, and that gain is counted. One that runs out of steps may have up to 50 meV left. The size correction (after Kumagai and Oba) uses a static permittivity of 27 to 50 by axis. Of two sites it is on the one that is lowest at a charge of −1, by 0.52 eV in PBEsol. Its other charges were started only there, and on another site its levels may differ.", "Aligned by the mean electrostatic potential, HSE06's valence-band top lies 0.72 eV below r²SCAN's, and its conduction-band bottom 0.43 eV above r²SCAN's, whose gap is 2.72 eV with the supercell's settings. Unless it is said below, a deep level stays put while those edges move, so its depth changes by that edge's shift.", "It isn't known whether the defect can turn positive.", "At a charge of −1, it has 9 O at 2.77 to 2.96 Å and 1 Ti at 3.33 Å, where Ba had 9 O at 2.74 to 2.93 Å and 1 Ti at 3.36 Å. At a charge of 0 the defect has the localised hole. It is shared by two O, which close from 2.77 to 2.50 Å and hold 46% and 37% of its orbital.", "At a charge of +1 it or the atoms near it can rearrange, but the best such structure that was found misses being stable by 0.02 eV where it comes nearest: it has 8 O at 2.55 to 2.86 Å, where Ba had 9 O at 2.74 to 2.93 Å (of which 1 O is now 3.33 Å away), and lies 0.3 Å off the site, and 2 O atoms have moved 0.6 to 0.8 Å off their sites.", "These energies put the crystal 5 meV per atom above its competing phases of other formulas, which is within the functional's error, so it is taken as level with them, which narrows the chemical potentials' range or fixes them.", "The following capture's numbers are only for information, and aren't settled, since the energy of one of its two charges isn't. At a charge of 0 the defect can capture an electron from the conduction-band bottom, which frees 3.29 eV. The atoms then move, by 2.3 amu^½ Å in mass-weighted distance, and give 1.07 eV to phonons, so the emission peaks at 2.23 eV. Of that relaxation, 0.30 eV is the correction for the cell's size, mostly for the ions' polarisation beyond it. The motion and its forces are only those within the cell. By the forces that set off that motion, the phonons' mean energy is 54 meV, and so the Huang–Rhys factor is 20. That makes the band 0.56 eV wide at half its height in the cold, and 0.64 eV at 300 K. The two states' parabolas cross 1.2 eV up, which is the classical barrier to capture without light. Any error in HSE06's gap passes into these energies.", "A hole traps itself beside it by 0.58 eV, and in the perfect crystal by 0.47 eV, so the defect hardly binds it, and the energy and levels at a charge of 0 aren't counted.", "These numbers aren't settled, and are only for information. With the Fermi level at the valence-band top, the formation energy came out at 1.36 eV at a charge of +1 and 1.34 eV at 0. A localised carrier's energy is from an orbital of the distorted cell without it, and moves with its band edge from r²SCAN to HSE06. Counted from the valence-band top, the runs put the level (0/−1) at 0.58 eV.", "O₂ is taken as no richer than at 1000 K and 1 bar, and all else is at 0 K. With the Fermi level less than 1.96 eV below the conduction-band bottom its energy is below zero, so it would form until it had pushed the Fermi level back."]}, "run_times": {"this_property": ["Our DFT code, r²SCAN single point (12 atoms, 64 k-points): 15 s on 4 vCPUs (Intel Xeon Platinum 8375C).", "Our DFT code, HSE06 single point with band energies (12 atoms, 64 k-points, bands at 2 k-points): 19 min on 16 vCPUs (AMD EPYC).", "Our DFT code, r²SCAN single point with band energies (12 atoms, 135 k-points, bands at 4 k-points): 16 s on 4 vCPUs (AMD EPYC).", "Our DFT code, r²SCAN DFPT Γ-point phonons, permittivity and Born charges with their ground state (12 atoms, 96 k-points, further k-points of its own for the field's response): 36 s on 16 vCPUs (AMD EPYC).", "pydefect, finite-size charge corrections, 16 runs: 2 to 5 s each on 4 vCPUs, summing to 50 s.", "Its runs, timed or not, include those on the perfect crystal, and any on an element, but not those behind its hull of competing phases."]}}